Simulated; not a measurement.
{"formula": "C12H9ClN4OS", "space_group": "P-1", "property": "relaxed structure and formation energy", "method": {"name": "r²SCAN+rVV10", "program": "dft", "known_error": "On molecular and organic crystals with hydrogen in our tests, none with a Hubbard U, it put 14 formation energies 0.1 eV per atom below their measured enthalpies, and made volumes 5% too small, on average. Its competing phases and elements may have used any of our builds. Put on one zero, their energies agreed within 0.13 meV per atom in nine of ten, but about one magnetic run in fifty ended in another state."}, "notes": ["The hull is built from a list of measured and predicted phases of these elements, in the same method. Most of those were relaxed by a learned potential and then loosely by DFT, which in a few left the potential's cell as it was.", "The formation energy leaves out zero-point energy, which matters with so much hydrogen, and in our tests those of compounds rich in N–H bonds lay 0.06 to 0.19 eV per atom below their measured enthalpies.", "The cohesive energy is relative to free atoms, and not to free molecules.", "An organic compound can lie far above the hull and still keep, since its bonds change only over high barriers.", "The groups are judged by their atoms' distances, and leave out bonds to metals.", "A label such as C1 counts that element's sites, in the structure's order.", "The formation energy is relative to graphite, H₂ molecules, O₂ molecules, N₂ molecules, orthorhombic S₈ and Cl₂ molecules.", "Our list of phases has no other structure of this formula, so none was compared.", "In a crystal of molecules, the gap in r²SCAN+rVV10 was typically 35 to 45% narrower than by G₀W₀ in our tests."], "values": {"formation_energy_eV_per_atom": -0.078, "energy_above_hull_meV_per_atom": 260, "cohesive_energy_eV_per_atom": 5.08, "band_gap_eV": 2.21, "gap_is_direct": false, "least_direct_gap_eV": 2.23, "density_g_per_cm3": 1.65, "volume_Å3_per_atom": 10.5, "magnetic_order": "none", "covalent_groups_of_non_metals_per_formula_unit": {"C12H9ClN4OS": 1}, "dimensions_of_bonding": 0, "is_polar": false, "nearest_neighbours_Å": {"H–N": 1.03, "C–H": 1.08, "C–O": 1.21, "C–N": 1.33, "C–C": 1.38, "C–S": 1.66, "C–Cl": 1.74}, "neighbours": {"C1": "2 C at 1.39 and 1.40 Å (121° apart) and 1 Cl at 1.74 Å", "C2": "3 C (2 at 1.40 and 1 at 1.50 Å)", "C3": "1 O at 1.21 Å, 1 N at 1.39 Å and 1 C at 1.50 Å", "C4, C7, C8, C9 and C12": "1 H at 1.08 Å and 2 C at 1.38 to 1.40 Å (C–C–C 116 to 122°)", "C5": "2 N at 1.37 Å (115° apart) and 1 S at 1.66 Å", "C6": "3 N (2 at 1.34 and 1 at 1.39 Å)", "C10 and C11": "1 H at 1.09 Å, 1 N at 1.33 to 1.34 Å and 1 C at 1.38 to 1.39 Å (N–C–C 122 to 123°)", "H1": "1 N at 1.04 Å, facing 1 N at 1.70 Å (N–H···N 142°)", "H2, H4, H5, H6, H7, H8 and H9": "1 C at 1.08 to 1.09 Å", "H3": "1 N at 1.03 Å, facing 1 N at 2.01 Å (N–H···N 179°)", "O": "1 C at 1.21 Å", "N1 and N2": "1 H at 1.03 to 1.04 Å and 2 C at 1.37 to 1.39 Å (C–N–C 129 to 130°)", "N3 and N4": "2 C at 1.33 to 1.34 Å (116 to 117° apart)", "S": "1 C at 1.66 Å", "Cl": "1 C at 1.74 Å"}, "lowest_mixture_of_other_formulas": [{"formula": "C", "share_of_atoms": 0.404}, {"formula": "NH4Cl", "space_group": "P-43m", "share_of_atoms": 0.214, "formation_energy_eV_per_atom": -0.706, "structure_is_from": "the Materials Project"}, {"formula": "NH4CH2O2N", "space_group": "Ibam", "share_of_atoms": 0.196, "formation_energy_eV_per_atom": -0.731, "structure_is_from": "the Materials Project"}, {"formula": "(NH4)2S5", "space_group": "P2_1/c", "share_of_atoms": 0.107, "formation_energy_eV_per_atom": -0.3, "structure_is_from": "the Materials Project"}, {"formula": "N2", "space_group": "P4_2/mnm", "share_of_atoms": 0.043, "formation_energy_eV_per_atom": -0.047, "structure_is_from": "the Materials Project"}, {"formula": "C3H6N6", "space_group": "P2_1/c", "share_of_atoms": 0.036, "formation_energy_eV_per_atom": -0.23}], "energy_above_that_mixture_meV_per_atom": 260}, "structure": {"cell": {"a": 7.088, "b": 7.909, "c": 11.04, "alpha": 80.18, "beta": 74.76, "gamma": 85.35}, "sites": [["C", "2i", 0.0221, 0.2556, 0.096], ["C", "2i", 0.0468, 0.6308, 0.8163], ["C", "2i", 0.069, 0.4029, 0.2722], ["C", "2i", 0.0877, 0.7757, 0.9844], ["C", "2i", 0.1256, 0.6479, 0.3705], ["C", "2i", 0.125, 0.112, 0.6342], ["C", "2i", 0.2338, 0.5544, 0.8095], ["C", "2i", 0.2723, 0.6975, 0.9758], ["C", "2i", 0.3467, 0.5883, 0.8871], ["C", "2i", 0.3512, 0.8938, 0.6049], ["C", "2i", 0.3664, 0.0908, 0.7385], ["C", "2i", 0.4482, 0.9485, 0.6846], ["H", "2i", 0.0586, 0.3504, 0.7406], ["H", "2i", 0.0274, 0.8598, 0.0539], ["H", "2i", 0.0934, 0.8606, 0.4571], ["H", "2i", 0.2958, 0.4729, 0.738], ["H", "2i", 0.3579, 0.7249, 0.0379], ["H", "2i", 0.4039, 0.7816, 0.5593], ["H", "2i", 0.4292, 0.1436, 0.8031], ["H", "2i", 0.4198, 0.1178, 0.2981], ["H", "2i", 0.4941, 0.533, 0.8754], ["O", "2i", 0.1667, 0.2919, 0.3203], ["N", "2i", 0.0405, 0.8046, 0.3955], ["N", "2i", 0.0489, 0.5727, 0.292], ["N", "2i", 0.191, 0.974, 0.5778], ["N", "2i", 0.2038, 0.1715, 0.7152], ["S", "2i", 0.3123, 0.567, 0.43], ["Cl", "2i", 0.2521, 0.1528, 0.0789]], "relaxed_in": "r²SCAN+rVV10", "before_relaxation": {"source": "a measured one from the Crystallography Open Database", "space_group": "P-1", "cell": {"a": 7.167, "b": 8, "c": 11.252, "alpha": 81.63, "beta": 74.58, "gamma": 83.98}, "sites": [["C", "2i", 0.0267, 0.2579, 0.0953], ["C", "2i", 0.0447, 0.6315, 0.8154], ["C", "2i", 0.0699, 0.4009, 0.2722], ["C", "2i", 0.0813, 0.7719, 0.9841], ["C", "2i", 0.1242, 0.6441, 0.3708], ["C", "2i", 0.1247, 0.1116, 0.633], ["C", "2i", 0.2329, 0.5558, 0.8055], ["C", "2i", 0.2669, 0.6942, 0.9728], ["C", "2i", 0.3431, 0.5878, 0.8829], ["C", "2i", 0.3482, 0.8901, 0.6021], ["C", "2i", 0.3626, 0.084, 0.736], ["C", "2i", 0.4432, 0.9418, 0.6815], ["H", "2i", 0.0192, 0.3615, 0.7511], ["H", "2i", 0.0287, 0.8451, 0.046], ["H", "2i", 0.0987, 0.8564, 0.4362], ["H", "2i", 0.2859, 0.4813, 0.7446], ["H", "2i", 0.3414, 0.7143, 0.027], ["H", "2i", 0.3985, 0.7904, 0.5644], ["H", "2i", 0.423, 0.1234, 0.7913], ["H", "2i", 0.4424, 0.1179, 0.3028], ["H", "2i", 0.471, 0.5366, 0.874], ["O", "2i", 0.165, 0.2906, 0.3193], ["N", "2i", 0.0398, 0.8018, 0.3958], ["N", "2i", 0.0498, 0.5702, 0.2921], ["N", "2i", 0.1892, 0.9735, 0.5759], ["N", "2i", 0.2011, 0.1694, 0.7138], ["S", "2i", 0.3067, 0.5606, 0.4301], ["Cl", "2i", 0.2583, 0.1567, 0.0749]]}}, "measured": ["Measured at 123 K: a = 7.167 Å, b = 8.000 Å, c = 11.252 Å, α = 81.63°, β = 74.58° and γ = 83.98° (Rauf et al., Acta Crystallographica E, 2013; COD 2237212). The relaxed volume is 4.2% smaller. In the measured cell, the relaxed fractional coordinates put every atom but H within 0.09 Å of its measured place, and every H within 0.29 Å. A measured place of H is often rough, above all where it was found with X-rays, which hardly see H and put it too near the atom that it is bonded to."], "notes_on_the_results": {"notes": ["DFT reaches this structure both by itself and after a learned potential has taken the relaxation's first steps. No distortion of lower symmetry was looked for, except any that an order of spins or orbitals brings, so the crystal may be unstable against one.", "The strongest bonds, judged by their lengths, form separate C₁₂H₉ON₄SCl groups, and the shortest contact between those is H–N at 2.01 Å. Between atoms other than H it is N–N at 3.04 Å.", "No moments survive from a start with parallel spins.", "The band gap is indirect, from a point near k = (0.25, 0.25, 0.08) to a point near k = (0.38, −0.17, 0.12). The least direct gap lies at the zone-boundary point k = (0, 0, 0.5). Here k is in the reciprocal axes of the conventional cell."]}, "run_times": {"relaxation_and_ground_state": ["The learned potential PET-MAD, first guess at the structure, which DFT may not use (56 atoms): 39 s on 4 vCPUs (AMD EPYC).", "r²SCAN+rVV10 single point, 2 runs (56 atoms, 18 k-points, spin-polarised): 14 to 18 s each on 16 vCPUs (AMD EPYC).", "r²SCAN+rVV10 relaxation, 4 runs (56 atoms): from 13 s (18 k-points, 2 steps) to 41 s (18 k-points, 14 steps) on 16 vCPUs, summing to 87 s.", "r²SCAN+rVV10 single point with band energies, 3 runs (56 atoms, 18 k-points): from 21 s (bands at 60 k-points) to 25 s (bands at 76 k-points) on 16 vCPUs, summing to 68 s.", "Together these used 52 vCPU-minutes."]}}